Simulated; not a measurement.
{"formula": "LuAsP4", "space_group": "P2_1/m", "property": "electric field gradients and quadrupole couplings", "method": {"name": "r²SCAN", "program": "dft", "known_error": "In our tests on 74 crystals, 83 quadrupole couplings of various elements lay typically 10% from the measured ones, and within 25% four times in five, though small ones can be far off."}, "notes": ["The gradients are for atoms at rest. Vzz is the tensor's principal value of largest size. A coupling is the size of eQVzz/h, for the isotope's tabulated quadrupole moment Q (Stone, IAEA, INDC(NDS)-0833, 2021). A site's number counts its element's sites in the structure's order.", "Spin–orbit coupling is left out, which can move the gradients at and beside Lu. In our tests it moved some heavy elements' by next to nothing, and Bi's in Bi₂Se₃ by over half."], "caution": "The crystal's structure or ground state is in some doubt; see the notes after the results.", "structure": {"cell": {"a": 4.953, "b": 9.42, "c": 5.342, "beta": 102.05}, "sites": [["Lu", "2e", 0.0161, 0.25, 0.1569], ["As", "2e", 0.746, 0.25, 0.6144], ["P", "4f", 0.2851, 0.0257, 0.9053], ["P", "4f", 0.3825, 0.0904, 0.5455]], "relaxed_in": "r²SCAN", "starting_structure": "a calculated one, made by putting other elements into a structure from the Materials Project or the Crystallography Open Database and relaxing it with the learned potential PET-OMat"}, "values": {"sites": {"Lu": {"Vzz_1e21_V_per_m2": 12.7, "asymmetry": 0.06, "isotope": "175Lu", "quadrupole_coupling_size_MHz": 1070, "highest_NQR_line_MHz": 229}, "As": {"Vzz_1e21_V_per_m2": -27.5, "asymmetry": 0.28, "Vzz_axis": "along c", "isotope": "75As", "quadrupole_coupling_size_MHz": 207, "highest_NQR_line_MHz": 105}, "P1": {"Vzz_1e21_V_per_m2": -9.86, "asymmetry": 0.74}, "P2": {"Vzz_1e21_V_per_m2": -7.41, "asymmetry": 0.05}}}, "ground_state": {"method": "r²SCAN", "program": "dft", "energy_above_hull_meV_per_atom": 27, "magnetic_order": "none"}, "notes_on_the_results": {"notes": ["By Löwdin's projections, As's p orbital along the axis of Vzz holds 1.52 electrons, and the two across it 1.00 each on average. These counts move charge from anions to cations, so they compare only between sites with like neighbours, and to about 0.03 electron. In our tests such counts followed large changes of a gradient, but not always those of about 10%.", "The remaining notes are on the crystal's structure and ground state.", "In r²SCAN, a gap as narrow as this crystal's is often half the real one, or less."]}, "run_times": {"this_property": ["r²SCAN single point with electric field gradients (12 atoms, 168 k-points): 35 s on 4 vCPUs (Intel Xeon).", "r²SCAN single point (12 atoms, 168 k-points): 33 s on 4 vCPUs (Intel Xeon).", "Together these used 4.5 vCPU-minutes."]}}